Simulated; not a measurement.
{"formula": "C12H8Ag2N8O6", "space_group": "C2/c", "property": "electric field gradients and quadrupole couplings", "method": {"name": "r²SCAN+rVV10", "program": "dft", "known_error": "In our tests on 74 crystals, 83 quadrupole couplings of various elements lay typically 10% from the measured ones, and within 25% four times in five, though small ones can be far off."}, "notes": ["The gradients are for atoms at rest. Vzz is the tensor's principal value of largest size. A coupling is the size of eQVzz/h, for the isotope's tabulated quadrupole moment Q (Stone, IAEA, INDC(NDS)-0833, 2021). A site's number counts its element's sites in the structure's order.", "Our tests had no ²H, and no ¹⁴N in a molecule. Where water or a CH₃, NH₃ or NH₄ group turns, a measured coupling is an average, and can be far smaller.", "The remaining notes are on the crystal's structure and ground state.", "r²SCAN+rVV10 puts Cu's and Ag's filled d levels too high, so such a compound's gap is typically 0.6 to 1.1 eV too narrow, and can close."], "caution": "Some of these results are doubtful; see the notes after them.", "values": {"sites": {"Ag": {"Vzz_1e21_V_per_m2": 12.4, "asymmetry": 0.95}, "C1": {"Vzz_1e21_V_per_m2": 3.32, "asymmetry": 0.87}, "C2": {"Vzz_1e21_V_per_m2": 3.84, "asymmetry": 0.22}, "C3": {"Vzz_1e21_V_per_m2": 2.52, "asymmetry": 0.65}, "C4": {"Vzz_1e21_V_per_m2": 3.04, "asymmetry": 0.81}, "C5": {"Vzz_1e21_V_per_m2": 3.07, "asymmetry": 0.7}, "C6": {"Vzz_1e21_V_per_m2": 2.21, "asymmetry": 0.73}, "O1": {"Vzz_1e21_V_per_m2": 21.4, "asymmetry": 0.92, "isotope": "17O", "quadrupole_coupling_size_MHz": 13.3, "highest_NQR_line_MHz": 3.55}, "O2": {"Vzz_1e21_V_per_m2": 21.3, "asymmetry": 0.88, "isotope": "17O", "quadrupole_coupling_size_MHz": 13.2, "highest_NQR_line_MHz": 3.56}, "O3": {"Vzz_1e21_V_per_m2": 21.5, "asymmetry": 0.69, "isotope": "17O", "quadrupole_coupling_size_MHz": 13.3, "highest_NQR_line_MHz": 3.71}, "N1": {"Vzz_1e21_V_per_m2": -9.57, "asymmetry": 0.12, "Vzz_axis": "at 71° to its shortest bond (to N)", "isotope": "14N", "quadrupole_coupling_size_MHz": 4.73, "highest_NQR_line_MHz": 3.69}, "N2": {"Vzz_1e21_V_per_m2": -7.79, "asymmetry": 0.44, "Vzz_axis": "at 60° to its shortest bond (to C)", "isotope": "14N", "quadrupole_coupling_size_MHz": 3.85, "highest_NQR_line_MHz": 3.31}, "N3": {"Vzz_1e21_V_per_m2": -0.46, "asymmetry": 0.67, "Vzz_axis": "at 88° to its shortest bond (to O)", "isotope": "14N", "quadrupole_coupling_size_MHz": 0.228, "highest_NQR_line_MHz": 0.209}, "N4": {"Vzz_1e21_V_per_m2": -8.47, "asymmetry": 0.4, "Vzz_axis": "at 57° to its shortest bond (to C)", "isotope": "14N", "quadrupole_coupling_size_MHz": 4.19, "highest_NQR_line_MHz": 3.56}, "H1": {"Vzz_1e21_V_per_m2": 2.6, "asymmetry": 0.08, "isotope": "2H", "quadrupole_coupling_size_MHz": 0.179, "highest_NQR_line_MHz": 0.138}, "H2": {"Vzz_1e21_V_per_m2": 2.62, "asymmetry": 0.06, "isotope": "2H", "quadrupole_coupling_size_MHz": 0.181, "highest_NQR_line_MHz": 0.138}, "H3": {"Vzz_1e21_V_per_m2": 2.73, "asymmetry": 0.07, "isotope": "2H", "quadrupole_coupling_size_MHz": 0.189, "highest_NQR_line_MHz": 0.145}, "H4": {"Vzz_1e21_V_per_m2": 2.75, "asymmetry": 0.09, "isotope": "2H", "quadrupole_coupling_size_MHz": 0.19, "highest_NQR_line_MHz": 0.147}}}, "structure": {"cell": {"a": 10.65, "b": 9.793, "c": 14.154, "beta": 92.88}, "sites": [["Ag", "8f", 0.0988, 0.0597, 0.3874], ["C", "8f", 0.0549, 0.3033, 0.0412], ["C", "8f", 0.0575, 0.3621, 0.7744], ["C", "8f", 0.1106, 0.2357, 0.7985], ["C", "8f", 0.1514, 0.3975, 0.0353], ["C", "8f", 0.1722, 0.1836, 0.1529], ["C", "8f", 0.2302, 0.2222, 0.8538], ["O", "8f", 0.1427, 0.1009, 0.5715], ["O", "8f", 0.1793, 0.3579, 0.3515], ["O", "8f", 0.2051, 0.3101, 0.5941], ["N", "8f", 0.0546, 0.1171, 0.7742], ["N", "8f", 0.0657, 0.1966, 0.1003], ["N", "8f", 0.223, 0.1831, 0.6046], ["N", "8f", 0.2411, 0.1153, 0.9129], ["H", "8f", 0.0306, 0.31, 0.5036], ["H", "8f", 0.1048, 0.4563, 0.7954], ["H", "8f", 0.1449, 0.4825, 0.9862], ["H", "8f", 0.1803, 0.0966, 0.2002]], "relaxed_in": "r²SCAN+rVV10", "starting_structure": "a measured one from the Crystallography Open Database"}, "ground_state": {"method": "r²SCAN+rVV10", "program": "dft", "energy_above_hull_meV_per_atom": 487, "magnetic_order": "none"}, "notes_on_the_results": {"notes": ["By Löwdin's projections, N1's p orbital along the axis of Vzz holds 1.56 electrons, and the two across it 1.10 each on average; N2's p orbital along the axis of Vzz holds 1.57 electrons, and the two across it 1.15 each on average; N4's p orbital along the axis of Vzz holds 1.58 electrons, and the two across it 1.15 each on average. These counts move charge from anions to cations, so they compare only between sites with like neighbours, and to about 0.03 electron. In our tests such counts followed large changes of a gradient, but not always those of about 10%.", "Where the asymmetry is near 1, Vzz's sign and axis say little."]}, "run_times": {"this_property": ["r²SCAN+rVV10 single point with electric field gradients (72 atoms, 50 k-points): 40 s on 16 vCPUs (AMD EPYC).", "r²SCAN+rVV10 single point (72 atoms, 50 k-points): 56 s on 16 vCPUs (AMD EPYC).", "Together these used 26 vCPU-minutes."]}}